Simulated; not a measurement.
{"step": "CH2NH* → CHNH* + H*", "face": "δ-Ni₂Si(100)", "about": "Part of a network of reactions for the thermal atomic layer deposition of Ni2Si on itself. The slab was cut from the crystal at rev-vdW-DF2's lattice (a = 5.016, b = 3.715, c = 7.040 Å), and is 6.9 Å thick, with its lowest 44% of atoms held and Ni outermost. In rev-vdW-DF2 it had the lowest surface energy, by only 1 to 3%, of 57 endings of 9 low-index faces that aren't polar, each in its smallest cell, at chemical potentials midway between those of the film's equilibria with its two neighbouring solids. In rev-vdW-DF2's tests of this slab with Cl, CO and an adatom, a finer k-mesh than the energies' moved an energy of adsorption by up to 0.007 eV (0.5%), a wider cell (where the site was the same) by 0.009 eV (0.7%), and more held layers by 0.07 eV (5.0%), where the percentages are of those energies' mean size. The film is taken to be this form of the crystal, though it may grow in another, or be amorphous.", "method": "Plane-wave PAW DFT in our DFT code. rev-vdW-DF2 made the structures and vibrations, from starts that learned potentials proposed, and r²SCAN+rVV10, optB88-vdW and RPBE are single points on those structures. optB88-vdW is close kin to rev-vdW-DF2, so their agreement shows little, and RPBE has no dispersion, so it binds large fragments too weakly. A star marks what is adsorbed. Each fragment is alone in its cell on a clean face, where a film that grows is crowded and rough. Energies are electronic, with no zero-point energy unless they say so. The slab is Ni48Si24, with its lowest 32 atoms held, in a cell of 1.05 nm² by 22.5 Å, with a dipole correction. Its k-mesh is 2×2 shifted for structures and 3×3 for energies, which are extrapolated from a Gaussian smearing of 0.2 eV. Each energy had a search for lower electronic states. rev-vdW-DF2's also tested for a magnet, and the other methods have spin only where it found one. Wavenumbers are with the slab held still, so by the reduced mass the stretch of a bond to one of its atoms is too low, by up to about half where that atom is much the lighter. Reactants and products are each at their lowest found, and apart, from runs that aren't among those timed here. Free molecules and solids were relaxed in rev-vdW-DF2 too, in cells and meshes of their own, and each method has one cutoff for them and the slab. Atoms count as bonded within 1.22 times the sum of their covalent radii plus 0.1 Å, and hollows of different stacking aren't told apart.", "search": "The learned potential PET-MAD began 18 scans and 40 guesses with the bonds half made, and refined the lowest, which it also tried at 24 other places. Another learned potential climbed from 32 copies of the lowest tops. DFT tried 2 of the lowest paths, and a lower one may exist. Moves between sites and conformers are taken to be faster than the step. One calculator jumped between all these structures, which is the likely cause of any warning on its trajectory's energy.", "known_errors": ["Against 15 barriers of small molecules on Ru, Rh, Ir and NiAl, derived from measurements (three are those of functionals that match molecular beams, one of them RPBE), the mean absolute error was 0.41 eV (46% of the mean size) in rev-vdW-DF2, 0.50 (55%) in r²SCAN+rVV10, 0.35 (39%) in optB88-vdW and 0.16 (18%) in RPBE. On average rev-vdW-DF2 put the 7 from the gas 0.56 eV (77%) too low, the 5 splittings on the surface 0.29 eV (31%) too low and the 3 recombinations 0.28 eV (22%) too high. In rev-vdW-DF2, 29 differences between them of over 0.2 eV (0.87 on average) were 58% off, and 86% had the right sign. So rev-vdW-DF2 missed our pass mark (0.2 eV and 25%, with differences under 50% off and 85% right in sign). RPBE met it. Trends between faces are barely tested. No measured case had a halogen, a precursor or a large ligand, or was on Mo or a silicide.", "A random 162 steps were searched again on PET-MAD alone, about three times as hard and from another seed. In rev-vdW-DF2 its top was over 0.1 eV lower (about 14% of a typical barrier) in 24, and that much higher in 11. Only 10 of the lower ones were converged saddles that lead to the products, and those were at most 0.5 eV lower.", "As a test of the program alone, VASP made r²SCAN+rVV10 single points on the same structures for 1099 steps of smaller fragments without spin. Its barriers differed from our DFT code's by a mean 0.004 eV (0.6% of their mean size), and by at most 0.03."], "outcome": "The top is a saddle that was converged on DFT's forces, with a negative curvature along its mode. DFT relaxations from its two sides gave the structures before and after it. Those could stop at 0.05 eV/Å, so either may be a shelf and no true minimum.", "top_above_the_reactants_eV": {"rev-vdW-DF2": 0.47, "r²SCAN+rVV10": 0.5, "optB88-vdW": 0.54, "RPBE": 0.45, "range": "0.09 eV, 18% of their mean size (0.07 eV without RPBE)"}, "top_above_the_free_molecule_eV": {"rev-vdW-DF2": -1.08, "r²SCAN+rVV10": -1.31, "optB88-vdW": -0.95, "RPBE": -0.36, "range": "0.95 eV, 103% of their mean size (0.36 eV without RPBE)", "signs": "agree"}, "reaction_energy_eV": {"rev-vdW-DF2": 0.07, "r²SCAN+rVV10": 0.1, "optB88-vdW": 0.1, "RPBE": 0.04, "range": "0.06 eV, of values near zero (0.03 eV without RPBE)", "signs": "agree"}, "rates": {"about": "By transition-state theory, at kT/h over the highest in free energy of the top and the two sides, with no tunnelling, diffusion or count of equivalent paths. Where two fragments meet, a constant is per site, and is to be multiplied by both coverages. The adsorbate's atoms vibrate harmonically on a rigid slab, with imaginary modes and those under 50 cm⁻¹ raised to that, which understates the entropy of what is loosely bound.", "°C": [200, 300, 400], "forward": {"rev-vdW-DF2_zero_point_change_to_the_top_eV": -0.15, "rev-vdW-DF2_prefactor_over_the_top_at_300_°C_per_s": "9.4e+12", "log10_rate_constant_per_s": {"rev-vdW-DF2": [9.5, 10.2, 10.6], "r²SCAN+rVV10": [9.2, 9.9, 10.5], "optB88-vdW": [8.8, 9.6, 10.2], "RPBE": [9.8, 10.4, 10.8], "range": [1.0, 0.8, 0.6], "range_without_RPBE": [0.7, 0.6, 0.4]}}, "backward": {"rev-vdW-DF2_zero_point_change_to_the_top_eV": 0.0, "rev-vdW-DF2_prefactor_over_the_top_at_300_°C_per_s": "6.5e+12", "log10_rate_constant_per_s": {"rev-vdW-DF2": [8.6, 9.4, 9.9], "r²SCAN+rVV10": [8.6, 9.4, 9.9], "optB88-vdW": [8.2, 9.1, 9.6], "RPBE": [8.5, 9.2, 9.8], "range": [0.4, 0.3, 0.3], "range_without_RPBE": [0.4, 0.3, 0.3]}}, "from_the_gas": {"about": "Of an ideal gas that is trapped at every collision, and then either leaves or takes this step, on 15 sites a nm².", "collisions_per_site_and_s_at_10_Pa": [15000.0, 14000.0, 13000.0], "log10_chance_per_collision": {"rev-vdW-DF2": [0.0, 0.0, 0.0], "r²SCAN+rVV10": [0.0, 0.0, 0.0], "optB88-vdW": [0.0, 0.0, 0.0], "RPBE": [-0.4, -0.9, -1.3], "range": [0.4, 0.9, 1.3], "range_without_RPBE": [0.0, 0.0, 0.0]}}}, "in_rev-vdW-DF2": {"apart": {"CH2NH*": "C to 1 Ni; N to 1 Ni and 1 Si", "CHNH*": "C to 1 Ni; N to 1 Ni", "H*": "H to 2 Ni"}, "along_the_path": {"before": {"eV_against_the_top_on_the_structures_mesh": -0.25, "parting_C1–H3_Å": 1.15, "bonded": "C to 1 Ni; H to 1 Ni; N to 1 Ni"}, "top": {"eV_against_the_top_on_the_structures_mesh": 0.0, "parting_C1–H3_Å": 1.54, "bonded": "C to 1 Ni; H to 1 Ni; N to 1 Ni"}, "after": {"eV_against_the_top_on_the_structures_mesh": -0.34, "parting_C1–H3_Å": 2.43, "bonded": "C to 1 Ni; H to 2 Ni; N to 1 Ni"}}, "at_the_top": {"bonds_to_the_slab_Å": {"C1–Ni(s)": [1.91], "H3–Ni(s)": [1.54], "N4–Ni(s)": [1.92]}, "own_bonds_Å": {"C1–H2": 1.1, "C1–N4": 1.31, "N4–H5": 1.03}, "bader_charge_e": -0.31, "bader_charges_e": {"C1": 0.45, "H2": 0.04, "H3": -0.05, "N4": -1.12, "H5": 0.36}, "work_function_eV": {"clean": 4.95, "with_it": 4.34}, "d_band_centre_of_the_bonded_atoms_when_clean_eV": -1.33, "largest_move_of_a_slab_atom_Å": 0.44, "wavenumbers_cm-1": "842i 111 292 316 388 504 624 674 947 1158 1315 1413 1698 2953 3346", "structure_Å": "C1 0.00 0.00 1.67; H2 0.22 -0.49 2.64; H3 1.31 0.52 1.06; N4 -0.95 0.89 1.65; H5 -1.45 1.02 2.54; Ni(s) 0.89 -0.60 0.09; Ni(s) -1.61 1.75 0.06"}}, "notes": ["No barrier was sought between the gas and its adsorbed state."], "run_times": ["a search for a fragment's poses with the learned potential PET-MAD (77 atoms): 181 s on 16 vCPUs (AMD EPYC).", "a search for a step's saddles with the learned potential PET-MAD (77 atoms): 500 s on 16 vCPUs (AMD EPYC).", "rev-vdW-DF2 search for a saddle and its ends in our DFT code, with the learned potential PET-MAD choosing the steps (77 atoms): 588 s on 16 vCPUs (AMD EPYC).", "rev-vdW-DF2 relaxation of a slab in our DFT code (72 atoms): 23 s on 16 vCPUs (AMD EPYC).", "rev-vdW-DF2 single point on a slab in our DFT code, with a search for lower electronic states, 3 runs (72 to 77 atoms): 21 to 444 s each on 16 vCPUs (AMD EPYC, Intel Xeon).", "r²SCAN+rVV10 single point on a slab in our DFT code, with a search for lower electronic states, 2 runs (72 to 77 atoms): 89 to 128 s each on 16 vCPUs (AMD EPYC).", "optB88-vdW single point on a slab in our DFT code, with a search for lower electronic states, 2 runs (72 to 77 atoms): 32 to 64 s each on 16 vCPUs (AMD EPYC, Intel Xeon).", "RPBE single point on a slab in our DFT code, with a search for lower electronic states, 2 runs (72 to 77 atoms): 26 to 42 s each on 16 vCPUs (AMD EPYC).", "searches for saddles and their ends with a learned potential, and not DFT (77 atoms): 14 s on one shared H100.", "rev-vdW-DF2 force constants of an adsorbate by finite differences in our DFT code (77 atoms): 685 s on 16 vCPUs (Intel Xeon)."]}